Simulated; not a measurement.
{"formula": "Mg2Cu2Ga", "space_group": "Immm", "property": "relaxed structure and formation energy", "method": {"name": "r²SCAN", "program": "dft", "known_error": "On alloys and other crystals with few anions or none in our tests, it missed measured formation enthalpies by 0.05 eV per atom and volumes by 1.5% on average. Its competing phases and elements may have used any of our builds. Put on one zero, their energies agreed within 0.13 meV per atom in nine of ten, but about one magnetic run in fifty ended in another state."}, "notes": ["A learned potential took the relaxation's first steps, and DFT finished it. No distortion of lower symmetry was looked for, except any that an order of spins or orbitals brings, so the crystal may be unstable against one.", "The hull is built from a list of measured and predicted phases of these elements, in the same method. Most of those were relaxed by a learned potential and then loosely by DFT, which in a few left the potential's cell as it was.", "In our tests the cohesive energies of 22 transition metals missed by 0.4 eV per atom on average, and a compound carries its elements' errors in proportion.", "The states at the Fermi level are averaged over about 0.1 eV.", "The formation energy is relative to hcp Mg, fcc Cu and α-Ga.", "Our list of phases has no other structure of this formula, so none was compared."], "structure": {"cell": {"a": 4.09, "b": 5.027, "c": 7.811}, "sites": [["Mg", "4i", 0, 0, 0.3075], ["Cu", "4g", 0, 0.2597, 0], ["Ga", "2b", 0, 0.5, 0.5]], "relaxed_in": "r²SCAN", "before_relaxation": {"source": "a calculated one from the Alexandria database", "space_group": "Immm", "cell": {"a": 4.142, "b": 5.082, "c": 7.877}, "sites": [["Mg", "4i", 0, 0, 0.3071], ["Cu", "4g", 0, 0.2597, 0], ["Ga", "2b", 0, 0.5, 0.5]]}}, "values": {"formation_energy_eV_per_atom": -0.177, "energy_above_hull_meV_per_atom": 44, "cohesive_energy_eV_per_atom": 2.99, "band_gap_eV": 0.0, "states_at_fermi_level_per_eV_per_atom": 0.28, "unenhanced_sommerfeld_coefficient_mJ_per_K2_per_mol_of_atoms": 0.65, "density_g_per_cm3": 5.07, "volume_Å3_per_atom": 16.06, "magnetic_order": "none", "dimensions_of_bonding": 3, "is_polar": false, "nearest_neighbours_Å": {"Cu–Cu": 2.42, "Cu–Ga": 2.43, "Mg–Cu": 2.73}, "neighbours": {"Mg": "6 Cu (2 at 2.73 and 4 at 2.81 Å), 4 Ga (2 at 2.93 and 2 at 3.15 Å) and 5 Mg (1 at 3.01 and 4 at 3.36 Å)", "Cu": "2 Cu at 2.42 and 2.61 Å, 2 Ga at 2.43 Å and 6 Mg (2 at 2.73 and 4 at 2.81 Å)", "Ga": "4 Cu at 2.43 Å and 8 Mg (4 at 2.93 and 4 at 3.15 Å) [distorted icosahedron]"}, "lowest_mixture_of_other_formulas": [{"formula": "Mg2Cu3Ga", "space_group": "P6_3/mmc", "share_of_atoms": 0.8, "formation_energy_eV_per_atom": -0.238, "structure_is_from": "Alexandria"}, {"formula": "Mg2Ga", "space_group": "P-62c", "share_of_atoms": 0.2, "formation_energy_eV_per_atom": -0.154, "structure_is_from": "the Materials Project"}], "energy_above_that_mixture_meV_per_atom": 44}, "notes_on_the_results": {"notes": ["The relaxed crystal is itself among the listed phases, one built by analogy with a form of Ca₂Cu₂Ga.", "No lower state came from starting with parallel spins."]}, "run_times": {"relaxation_and_ground_state": ["The learned potential PET-MAD, first guess at the structure, which DFT may not use (5 atoms): 12 s on 4 vCPUs (AMD EPYC).", "r²SCAN single point, 5 runs (5 atoms): from 7 s (128 k-points, spin-polarised) to 15 s (1,152 k-points) on 4 vCPUs (AMD EPYC), summing to 51 s.", "r²SCAN relaxation (5 atoms, 480 k-points, 6 steps): 17 s on 4 vCPUs (AMD EPYC).", "r²SCAN single point with band energies (5 atoms, 576 k-points, bands at 437 k-points): 18 s on 4 vCPUs (AMD EPYC).", "Together these used 6.5 vCPU-minutes."]}}